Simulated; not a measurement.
{"formula": "K2CoP4O12", "space_group": "Cc", "property": "effective masses", "method": {"name": "r²SCAN+U without spin–orbit coupling or phonons, as the bare bands' conductivity masses, averaged over each edge's carriers at 300 K", "program": "The DFT code and BoltzTraP2 26.3.1"}, "notes": ["A carrier's mass is the harmonic mean over directions.", "The distance to the next band is the least at one k-point, among the states within 0.1 eV of the edge.", "A density-of-states mass is that of one band with both spins which would hold as many carriers.", "The moments are held in their order, which a real crystal may have lost at 300 K. Another order, even of nearly the same energy, can halve or double a heavy mass.", "Values are capped at 50 mₑ. A heavier mass is only rough, and the interpolation's noise can make it far too light.", "These masses can depend strongly on the U, and with the same U two codes differed by a quarter in one of our tests. Real carriers in such a crystal may hop as small polarons, which are left out.", "Coordinates of k are in the reciprocal axes of the conventional cell.", "The remaining notes are on the crystal's structure and ground state.", "In our tests on oxides, the gap in r²SCAN with a U missed measured ones by 0.5 eV on average, and was about as often too wide as too narrow.", "r²SCAN+U can choose the wrong magnetic order, or give one to a crystal that really has none."], "caution": "Some of these results are doubtful; see the notes after them.", "structure": {"cell": {"a": 11.153, "b": 12.596, "c": 7.635, "beta": 103.28}, "sites": [["K", "4a", 0, 0.1259, 0], ["K", "4a", 0.2036, 0.3653, 0.8429], ["Co", "4a", 0.371, 0.1545, 0.1748], ["P", "4a", 0.0344, 0.1597, 0.4956], ["P", "4a", 0.1892, 0.3108, 0.3463], ["P", "4a", 0.2626, 0.0752, 0.7612], ["P", "4a", 0.4814, 0.0782, 0.6055], ["O", "4a", 0.0041, 0.2364, 0.6284], ["O", "4a", 0.0867, 0.2204, 0.3428], ["O", "4a", 0.1038, 0.4098, 0.2634], ["O", "4a", 0.1508, 0.0902, 0.5912], ["O", "4a", 0.2433, 0.1437, 0.9122], ["O", "4a", 0.2568, 0.3396, 0.5294], ["O", "4a", 0.2608, 0.2796, 0.2105], ["O", "4a", 0.2747, 0.0421, 0.2838], ["O", "4a", 0.3762, 0.125, 0.6943], ["O", "4a", 0.4412, 0.4164, 0.8989], ["O", "4a", 0.4694, 0.0387, 0.0789], ["O", "4a", 0.4905, 0.1504, 0.4536]], "relaxed_in": "r²SCAN+U (U = 2.3 eV on Co)", "starting_structure": "a calculated one from the Materials Project"}, "values": {"electron_mass_mₑ": "over 50", "electron_masses_by_direction_mₑ": {"along c": 31, "along b": "over 50", "normal to the bc plane": "over 50"}, "electron_density_of_states_mass_mₑ": 14, "effective_density_of_conduction_states_at_300_K_per_cm3": 1.3e+21, "conduction_bottom_at": "zone-boundary point k = (0, 1, 0)", "distance_to_the_next_conduction_band_of_its_spin_eV": 0.0, "distance_to_the_conduction_bottom_of_the_other_spin_eV": 1.11, "hole_mass_mₑ": 17, "hole_masses_by_direction_mₑ": {"at 2° from c": 8.1, "along b": 34, "at 2° from the normal to the bc plane": 46}, "hole_density_of_states_mass_mₑ": 6.2, "effective_density_of_valence_states_at_300_K_per_cm3": 3.9e+20, "valence_top_at": "Γ", "distance_to_the_next_valence_band_of_its_spin_eV": 0.0, "distance_to_the_valence_top_of_the_other_spin_eV": 0.57}, "ground_state": {"method": "r²SCAN+U", "program": "dft", "energy_above_hull_meV_per_atom": 5, "magnetic_order": "ferromagnetic", "kind_of_order_is_decided_in_this_method": false}, "notes_on_the_results": {"notes": ["The conduction band comes within 0.02 eV of its bottom at Γ too.", "Electrons, whose edge lies at the zone-boundary point k = (0, 1, 0): 31.4 mₑ along c, 880 along b and 1400 normal to the bc plane, with a harmonic mean of 89. Their band comes within 0.02 eV of that edge at Γ, where the gap counts as direct. Their density-of-states mass, that of one band with both spins which would hold as many carriers as all their valleys do, is 13.9 mₑ. At the edge's own wavevector, the next band of its spin lies 0.06 eV higher. Among the states within 0.1 eV of the edge, that vertical distance falls to zero. The other spin's edge lies about 1.11 eV higher.", "The remaining notes are on the crystal's structure and ground state.", "The magnetic order is undecided, since the lowest states are too close to rank with confidence.", "The gap depends on the order: in r²SCAN+U and on the same k-points, another state, with opposed spins and no net moment, has a gap that is 0.10 eV wider."], "on_the_method": {"known_error": "We have no test on magnets or on bands as narrow as its electrons' and holes', whose masses depend strongly on the functional and the U, and whose real carriers often hop as small polarons."}}, "run_times": {"this_property": ["r²SCAN+U single point with band energies, 5 runs (38 atoms, 80 k-points, spin-polarised): from 59 s (bands at 12 k-points) to 7.0 min (bands at 320 k-points) on 16 vCPUs (AMD EPYC), summing to 20 min.", "BoltzTraP2, band interpolation and Boltzmann transport (38 atoms, 6 bands, 126 irreducible k-points): 4 s on 4 vCPUs (AMD EPYC).", "Together these used 5.3 vCPU-hours."]}}